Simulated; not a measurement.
{"formula": "NaSrBO3", "space_group": "P2_1/c", "property": "electric field gradients and quadrupole couplings", "method": {"name": "r²SCAN", "program": "dft", "known_error": "In our tests on 74 crystals, 83 quadrupole couplings of various elements lay typically 10% from the measured ones, and within 25% four times in five, though small ones can be far off."}, "notes": ["The gradients are for atoms at rest. Vzz is the tensor's principal value of largest size. A coupling is the size of eQVzz/h, for the isotope's tabulated quadrupole moment Q (Stone, IAEA, INDC(NDS)-0833, 2021). A site's number counts its element's sites in the structure's order.", "The remaining notes are on the crystal's structure and ground state.", "The gap in r²SCAN is typically 20 to 30% too narrow, by our tests."], "caution": "Some of these results are doubtful; see the notes after them.", "values": {"sites": {"Na": {"Vzz_1e21_V_per_m2": 1.02, "asymmetry": 0.8, "isotope": "23Na", "quadrupole_coupling_size_MHz": 2.57, "highest_NQR_line_MHz": 1.42}, "Sr": {"Vzz_1e21_V_per_m2": 3.93, "asymmetry": 0.66, "isotope": "87Sr", "quadrupole_coupling_size_MHz": 29.0, "highest_NQR_line_MHz": 4.66}, "B": {"Vzz_1e21_V_per_m2": 2.65, "asymmetry": 0.02, "Vzz_axis": "at 89° to its shortest bond (to O)", "isotope": "11B", "quadrupole_coupling_size_MHz": 2.6, "highest_NQR_line_MHz": 1.3}, "O1": {"Vzz_1e21_V_per_m2": -5.66, "asymmetry": 0.59, "isotope": "17O", "quadrupole_coupling_size_MHz": 3.51, "highest_NQR_line_MHz": 0.993}, "O2": {"Vzz_1e21_V_per_m2": -5.73, "asymmetry": 0.42, "isotope": "17O", "quadrupole_coupling_size_MHz": 3.55, "highest_NQR_line_MHz": 1.03}, "O3": {"Vzz_1e21_V_per_m2": -5.7, "asymmetry": 0.43, "isotope": "17O", "quadrupole_coupling_size_MHz": 3.53, "highest_NQR_line_MHz": 1.02}}}, "structure": {"cell": {"a": 5.32, "b": 9.24, "c": 6.033, "beta": 100.67}, "sites": [["Na", "4e", 0.2432, 0.2415, 0.4648], ["Sr", "4e", 0.2537, 0.5858, 0.2832], ["B", "4e", 0.2523, 0.5808, 0.7612], ["O", "4e", 0.0705, 0.645, 0.8647], ["O", "4e", 0.2275, 0.0607, 0.1882], ["O", "4e", 0.4599, 0.6581, 0.7175]], "relaxed_in": "r²SCAN", "starting_structure": "a calculated one from the Materials Project"}, "ground_state": {"method": "r²SCAN", "program": "dft", "energy_above_hull_meV_per_atom": 0, "magnetic_order": "none"}, "notes_on_the_results": {"notes": ["Among the atoms of B, Vzz lies along 2 different directions.", "By Löwdin's projections, B's p orbital along the axis of Vzz holds 0.59 electrons, and the two across it 0.65 each on average. These counts move charge from anions to cations, so they compare only between sites with like neighbours, and to about 0.03 electron. In our tests an imbalance of under 0.2 electron followed the gradient poorly.", "Where the asymmetry is near 1, Vzz's sign and axis say little."]}, "run_times": {"this_property": ["r²SCAN single point with electric field gradients (24 atoms, 120 k-points): 8 s on 16 vCPUs (AMD EPYC).", "r²SCAN single point (24 atoms, 120 k-points): 13 s on 16 vCPUs (AMD EPYC).", "Together these used 5.6 vCPU-minutes."]}}